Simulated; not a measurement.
{"formula": "Sr3GeO", "space_group": "Pnma", "property": "shifts of the vibrations at Γ with pressure", "method": {"name": "harmonic modes at Γ, from force constants by displacements in r²SCAN+rVV10, in cells with 2% less and more volume, with the shape and atoms relaxed", "program": "The DFT code, with our own scripts for the modes and their slopes", "known_error": "In our tests on 14 insulators without moments, half of 62 measured slopes, all under 10 cm⁻¹ per GPa, were met within 0.4, and nine in ten within 1.1."}, "notes": ["A Grüneisen parameter is −d ln ν/d ln V, and a slope is that times the frequency over the bulk modulus, both at zero pressure and 0 K.", "Under 50 cm⁻¹ neither a Grüneisen parameter nor a slope counts as a value, since a small error in the forces can change them much.", "In our tests, two codes' Grüneisen parameters differed by up to 0.15 for lines above 170 cm⁻¹, and mostly by up to 0.4 for those from 90 to 150, and none under 90 was compared. For a line near 90 cm⁻¹ that pressure softens fast, they were −5.9 and −4.4.", "Polar modes are taken at their transverse frequencies."], "caution": "The crystal's structure or ground state is in some doubt; see the notes after the results.", "structure": {"cell": {"a": 7.109, "b": 10.06, "c": 7.109}, "sites": [["Sr", "4c", 0.0073, 0.25, 0.0575], ["Sr", "8d", 0.2234, 0.0298, 0.7231], ["Ge", "4c", 0.4804, 0.25, -0.0045], ["O", "4a", 0, 0, 0]], "relaxed_in": "r²SCAN+rVV10", "starting_structure": "a measured one from the Crystallography Open Database"}, "values": {"highest_mode_slope_cm-1_per_GPa": 9.8, "highest_mode_gruneisen_parameter": 1.34, "least_gruneisen_parameter_of_modes_from_50_cm-1": -0.1, "modes": [{"frequency_cm-1": 33, "symmetry": "B2g", "allowed_in": "Raman", "gruneisen_parameter": null, "slope_cm-1_per_GPa": null, "kinetic_energy_and_motion": "Sr 99%"}, {"frequency_cm-1": 35, "symmetry": "Ag", "allowed_in": "Raman", "gruneisen_parameter": null, "slope_cm-1_per_GPa": null, "kinetic_energy_and_motion": "Sr 93%"}, {"frequency_cm-1": 37, "symmetry": "B1g", "allowed_in": "Raman", "gruneisen_parameter": null, "slope_cm-1_per_GPa": null, "kinetic_energy_and_motion": "Sr 97%"}, {"frequency_cm-1": 53, "symmetry": "Ag", "allowed_in": "Raman", "gruneisen_parameter": 1.1, "slope_cm-1_per_GPa": 1.1, "kinetic_energy_and_motion": "Sr 84%, Ge 16%"}, {"frequency_cm-1": 54, "symmetry": "Au", "allowed_in": "neither Raman nor infrared", "gruneisen_parameter": 0.5, "slope_cm-1_per_GPa": 0.5, "kinetic_energy_and_motion": "Sr 78%, Ge 20%"}, {"frequency_cm-1": 65, "symmetry": "B2u", "allowed_in": "infrared", "gruneisen_parameter": 0.8, "slope_cm-1_per_GPa": 1.1, "kinetic_energy_and_motion": "Sr 94%"}, {"frequency_cm-1": 76, "symmetry": "B3u", "allowed_in": "infrared", "gruneisen_parameter": -0.1, "slope_cm-1_per_GPa": -0.1, "kinetic_energy_and_motion": "Sr 93%"}, {"frequency_cm-1": 78, "symmetry": "Au", "allowed_in": "neither Raman nor infrared", "gruneisen_parameter": 0.7, "slope_cm-1_per_GPa": 1.1, "kinetic_energy_and_motion": "Sr 84%, Ge 16%"}, {"frequency_cm-1": 83, "symmetry": "B1u", "allowed_in": "infrared", "gruneisen_parameter": 1.1, "slope_cm-1_per_GPa": 1.8, "kinetic_energy_and_motion": "Sr 64%, Ge 35%"}, {"frequency_cm-1": 85, "symmetry": "B2g", "allowed_in": "Raman", "gruneisen_parameter": 0.8, "slope_cm-1_per_GPa": 1.4, "kinetic_energy_and_motion": "Ge 60%, Sr 40%"}, {"frequency_cm-1": 86, "symmetry": "Ag", "allowed_in": "Raman", "gruneisen_parameter": 0.4, "slope_cm-1_per_GPa": 0.7, "kinetic_energy_and_motion": "Sr 81%, Ge 19%"}, {"frequency_cm-1": 89, "symmetry": "B1u", "allowed_in": "infrared", "gruneisen_parameter": 0.3, "slope_cm-1_per_GPa": 0.6, "kinetic_energy_and_motion": "Sr 94%"}, {"frequency_cm-1": 89, "symmetry": "B1g", "allowed_in": "Raman", "gruneisen_parameter": 0.6, "slope_cm-1_per_GPa": 1.1, "kinetic_energy_and_motion": "Sr 82%, Ge 18%"}, {"frequency_cm-1": 90, "symmetry": "B3u", "allowed_in": "infrared", "gruneisen_parameter": 1.6, "slope_cm-1_per_GPa": 2.8, "kinetic_energy_and_motion": "Ge 64%, Sr 35%"}, {"frequency_cm-1": 94, "symmetry": "B3g", "allowed_in": "Raman", "gruneisen_parameter": 0.8, "slope_cm-1_per_GPa": 1.4, "kinetic_energy_and_motion": "Sr 90%"}, {"frequency_cm-1": 99, "symmetry": "B1u", "allowed_in": "infrared", "gruneisen_parameter": 1.1, "slope_cm-1_per_GPa": 2.1, "kinetic_energy_and_motion": "Sr 83%, Ge 17%"}, {"frequency_cm-1": 105, "symmetry": "Ag", "allowed_in": "Raman", "gruneisen_parameter": 1.2, "slope_cm-1_per_GPa": 2.6, "kinetic_energy_and_motion": "Ge 60%, Sr 40%"}, {"frequency_cm-1": 110, "symmetry": "B2u", "allowed_in": "infrared", "gruneisen_parameter": 1.3, "slope_cm-1_per_GPa": 2.9, "kinetic_energy_and_motion": "Ge 75%, Sr 25%"}, {"frequency_cm-1": 110, "symmetry": "B2g", "allowed_in": "Raman", "gruneisen_parameter": 1.2, "slope_cm-1_per_GPa": 2.6, "kinetic_energy_and_motion": "Ge 77%, Sr 23%"}, {"frequency_cm-1": 112, "symmetry": "B3u", "allowed_in": "infrared", "gruneisen_parameter": 0.9, "slope_cm-1_per_GPa": 2.1, "kinetic_energy_and_motion": "Sr 72%, Ge 27%"}, {"frequency_cm-1": 114, "symmetry": "B3g", "allowed_in": "Raman", "gruneisen_parameter": 2.8, "slope_cm-1_per_GPa": 6.1, "kinetic_energy_and_motion": "Sr 96%"}, {"frequency_cm-1": 114, "symmetry": "B1g", "allowed_in": "Raman", "gruneisen_parameter": 2.9, "slope_cm-1_per_GPa": 6.5, "kinetic_energy_and_motion": "Sr 100%"}, {"frequency_cm-1": 115, "symmetry": "B3u", "allowed_in": "infrared", "gruneisen_parameter": 1.2, "slope_cm-1_per_GPa": 2.8, "kinetic_energy_and_motion": "Sr 66%, Ge 32%"}, {"frequency_cm-1": 116, "symmetry": "B3g", "allowed_in": "Raman", "gruneisen_parameter": 0.8, "slope_cm-1_per_GPa": 1.8, "kinetic_energy_and_motion": "Ge 84%, Sr 16%"}, {"frequency_cm-1": 117, "symmetry": "Ag", "allowed_in": "Raman", "gruneisen_parameter": 2.6, "slope_cm-1_per_GPa": 6.0, "kinetic_energy_and_motion": "Sr 99%"}, {"frequency_cm-1": 117, "symmetry": "B1u", "allowed_in": "infrared", "gruneisen_parameter": 1.2, "slope_cm-1_per_GPa": 2.8, "kinetic_energy_and_motion": "Sr 55%, Ge 45%"}, {"frequency_cm-1": 118, "symmetry": "Au", "allowed_in": "neither Raman nor infrared", "gruneisen_parameter": 1.0, "slope_cm-1_per_GPa": 2.4, "kinetic_energy_and_motion": "Ge 61%, Sr 38%"}, {"frequency_cm-1": 123, "symmetry": "Ag", "allowed_in": "Raman", "gruneisen_parameter": 0.8, "slope_cm-1_per_GPa": 1.9, "kinetic_energy_and_motion": "Ge 85%, Sr 15%"}, {"frequency_cm-1": 128, "symmetry": "B2g", "allowed_in": "Raman", "gruneisen_parameter": 1.2, "slope_cm-1_per_GPa": 3.0, "kinetic_energy_and_motion": "Sr 51%, Ge 49%"}, {"frequency_cm-1": 130, "symmetry": "B1g", "allowed_in": "Raman", "gruneisen_parameter": 1.5, "slope_cm-1_per_GPa": 3.8, "kinetic_energy_and_motion": "Ge 59%, Sr 41%"}, {"frequency_cm-1": 132, "symmetry": "B1u", "allowed_in": "infrared", "gruneisen_parameter": 1.0, "slope_cm-1_per_GPa": 2.6, "kinetic_energy_and_motion": "Ge 73%, Sr 27%"}, {"frequency_cm-1": 137, "symmetry": "Au", "allowed_in": "neither Raman nor infrared", "gruneisen_parameter": 0.9, "slope_cm-1_per_GPa": 2.5, "kinetic_energy_and_motion": "Sr 96%"}, {"frequency_cm-1": 145, "symmetry": "B2g", "allowed_in": "Raman", "gruneisen_parameter": 0.8, "slope_cm-1_per_GPa": 2.3, "kinetic_energy_and_motion": "Sr 92%"}, {"frequency_cm-1": 145, "symmetry": "B3g", "allowed_in": "Raman", "gruneisen_parameter": 0.9, "slope_cm-1_per_GPa": 2.5, "kinetic_energy_and_motion": "Sr 98%"}, {"frequency_cm-1": 147, "symmetry": "B3u", "allowed_in": "infrared", "gruneisen_parameter": 1.4, "slope_cm-1_per_GPa": 4.2, "kinetic_energy_and_motion": "Sr 52%, Ge 46%"}, {"frequency_cm-1": 153, "symmetry": "B2u", "allowed_in": "infrared", "gruneisen_parameter": 1.0, "slope_cm-1_per_GPa": 2.9, "kinetic_energy_and_motion": "Sr 98%"}, {"frequency_cm-1": 153, "symmetry": "Ag", "allowed_in": "Raman", "gruneisen_parameter": 1.2, "slope_cm-1_per_GPa": 3.5, "kinetic_energy_and_motion": "Sr 88%"}, {"frequency_cm-1": 160, "symmetry": "Au", "allowed_in": "neither Raman nor infrared", "gruneisen_parameter": 1.0, "slope_cm-1_per_GPa": 3.1, "kinetic_energy_and_motion": "Sr 95%"}, {"frequency_cm-1": 161, "symmetry": "B2g", "allowed_in": "Raman", "gruneisen_parameter": 0.6, "slope_cm-1_per_GPa": 1.8, "kinetic_energy_and_motion": "Sr 95%"}, {"frequency_cm-1": 165, "symmetry": "B3u", "allowed_in": "infrared", "gruneisen_parameter": 1.1, "slope_cm-1_per_GPa": 3.6, "kinetic_energy_and_motion": "Sr 97%"}, {"frequency_cm-1": 167, "symmetry": "B2u", "allowed_in": "infrared", "gruneisen_parameter": 1.1, "slope_cm-1_per_GPa": 3.8, "kinetic_energy_and_motion": "Sr 99%"}, {"frequency_cm-1": 172, "symmetry": "B1u", "allowed_in": "infrared", "gruneisen_parameter": 1.16, "slope_cm-1_per_GPa": 3.9, "kinetic_energy_and_motion": "Sr 97%"}, {"frequency_cm-1": 175, "symmetry": "B1g", "allowed_in": "Raman", "gruneisen_parameter": 1.4, "slope_cm-1_per_GPa": 4.8, "kinetic_energy_and_motion": "Sr 80%, Ge 20%"}, {"frequency_cm-1": 205, "symmetry": "B2g", "allowed_in": "Raman", "gruneisen_parameter": 1.48, "slope_cm-1_per_GPa": 6.0, "kinetic_energy_and_motion": "Sr 100%"}, {"frequency_cm-1": 226, "symmetry": "B3g", "allowed_in": "Raman", "gruneisen_parameter": 1.37, "slope_cm-1_per_GPa": 6.1, "kinetic_energy_and_motion": "Sr 100%"}, {"frequency_cm-1": 269, "symmetry": "B2u", "allowed_in": "infrared", "gruneisen_parameter": 2.2, "slope_cm-1_per_GPa": 11.6, "kinetic_energy_and_motion": "O 95%; stretches Sr–O"}, {"frequency_cm-1": 272, "symmetry": "Au", "allowed_in": "neither Raman nor infrared", "gruneisen_parameter": 2.28, "slope_cm-1_per_GPa": 12.2, "kinetic_energy_and_motion": "O 96%; stretches Sr–O"}, {"frequency_cm-1": 273, "symmetry": "B3u", "allowed_in": "infrared", "gruneisen_parameter": 2.22, "slope_cm-1_per_GPa": 11.9, "kinetic_energy_and_motion": "O 95%; stretches Sr–O"}, {"frequency_cm-1": 273, "symmetry": "B1u", "allowed_in": "infrared", "gruneisen_parameter": 2.27, "slope_cm-1_per_GPa": 12.2, "kinetic_energy_and_motion": "O 95%; stretches Sr–O"}, {"frequency_cm-1": 277, "symmetry": "Au", "allowed_in": "neither Raman nor infrared", "gruneisen_parameter": 2.28, "slope_cm-1_per_GPa": 12.4, "kinetic_energy_and_motion": "O 96%; stretches Sr–O"}, {"frequency_cm-1": 279, "symmetry": "B2u", "allowed_in": "infrared", "gruneisen_parameter": 2.12, "slope_cm-1_per_GPa": 11.6, "kinetic_energy_and_motion": "O 96%; stretches Sr–O"}, {"frequency_cm-1": 336, "symmetry": "B1u", "allowed_in": "infrared", "gruneisen_parameter": 1.89, "slope_cm-1_per_GPa": 12.5, "kinetic_energy_and_motion": "O 98%; stretches Sr–O"}, {"frequency_cm-1": 339, "symmetry": "B3u", "allowed_in": "infrared", "gruneisen_parameter": 1.94, "slope_cm-1_per_GPa": 12.9, "kinetic_energy_and_motion": "O 98%; stretches Sr–O"}, {"frequency_cm-1": 343, "symmetry": "B1u", "allowed_in": "infrared", "gruneisen_parameter": 1.7, "slope_cm-1_per_GPa": 11.5, "kinetic_energy_and_motion": "O 100%; stretches Sr–O"}, {"frequency_cm-1": 344, "symmetry": "Au", "allowed_in": "neither Raman nor infrared", "gruneisen_parameter": 1.84, "slope_cm-1_per_GPa": 12.4, "kinetic_energy_and_motion": "O 100%; stretches Sr–O"}, {"frequency_cm-1": 347, "symmetry": "B2u", "allowed_in": "infrared", "gruneisen_parameter": 1.9, "slope_cm-1_per_GPa": 13.0, "kinetic_energy_and_motion": "O 100%; stretches Sr–O"}, {"frequency_cm-1": 371, "symmetry": "B3u", "allowed_in": "infrared", "gruneisen_parameter": 1.34, "slope_cm-1_per_GPa": 9.8, "kinetic_energy_and_motion": "O 96%; stretches Sr–O"}], "bulk_modulus_GPa": 51, "percent_change_of_axes_for_1_percent_of_volume": {"a": 0.37, "b": 0.34, "c": 0.29}}, "ground_state": {"method": "r²SCAN+rVV10", "program": "dft", "energy_above_hull_meV_per_atom": 0, "magnetic_order": "none"}, "notes_on_the_results": {"notes": ["A separate calculation of its harmonic spectrum, by frozen waves, found no imaginary mode at its own wavevectors.", "The remaining notes are on the crystal's structure and ground state.", "At its size, the gap in r²SCAN+rVV10 is typically 20 to 40% too narrow, by our tests, and can be under half the real one."]}, "run_times": {"this_property": ["r²SCAN+rVV10 relaxation in a fixed cell, 6 runs (20 atoms, 72 k-points): from 13 s (1 step) to 27 s (4 steps) on 16 vCPUs (AMD EPYC), summing to 2.1 min.", "r²SCAN+rVV10 finite-difference Γ-point phonons with their ground state, 4 runs (20 atoms): from 4.1 min (72 k-points) to 14 min (294 k-points) on 16 vCPUs (AMD EPYC), summing to 44 min.", "Together these used 12 vCPU-hours."]}}